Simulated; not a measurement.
{"conductor": "RuAl (CsCl type)", "boundary": "Σ3 (111)[1-10] symmetric tilt boundary", "disorientation_deg": 60.0, "guest": "P in place of Al", "series": ["The resistance that guests add to the Σ3 (111)[1-10] symmetric tilt boundary of RuAl (CsCl type)", "The resistance that P adds to conductors' grain boundaries"], "method": "Landauer transmission at zero bias between two semi-infinite perfect crystals, from plane-wave PAW DFT in our DFT code, in r²SCAN, PBEsol and LAK (the meta-GGA of Lebeda, Aschebrock and Kümmel), all on one structure. The junction's potential comes from a slab of 55 atoms, with about 15 Å or more of each crystal, k-points that span 38 Å or more, a Gaussian smearing of 0.1 eV and no search for lower electronic states. Each crystal's potential comes from a bulk run of its own. The plane waves fade out smoothly around 450 eV in r²SCAN, 360 eV in PBEsol and 570 eV in LAK. The conductance per area, G, is averaged over the electrons' energies at 300 K, with the atoms at rest, and is summed over 1,306 inequivalent k-points in r²SCAN, which the program refined. With G₁ and G₂ the perfect crystals' ballistic conductances, the specific resistance is 1/G − (1/G₁ + 1/G₂)/2, a formula that takes the arriving electrons' directions to be randomised. 1 fΩ m² is 10⁻¹⁵ Ω m². Those sizes and methods are of the cell with 6.49 guests per nm². The clean boundary has the same cutoffs, in its own repeat.", "structure_found_by": "The clean boundary is flat, ordered and at 0 K. 1,140 trials on interatomic potentials, ranked by the learned potential PET-MAD, proposed its forms, at the crystal's own composition. r²SCAN relaxed the best in a periodic bicrystal, whose boundaries are about 12 Å apart, and this is the lowest that ended soundly, or the simplest that ties with it. It was then set between two perfect crystals at r²SCAN's lattice, which were held at the offset of that bicrystal's grains, and r²SCAN relaxed the 19 Å between them again, in a slab with about 7 Å or more of each. At 1.62 guests per nm², a learned potential proposed the guest's sites, r²SCAN relaxed 2 of them, and the lowest sound one was taken. Each denser cell starts from that site in a smaller repeat, with no new search, so it needn't be the lowest form at its coverage, and whether it would form wasn't calculated. Every cell was relaxed as a bicrystal with guests at one of its two boundaries, whose grains could part and slide, and then between perfect crystals as the clean one was. The guests are an ordered array, and not a random one. The dilute guest had no moment over 0.1 μB, so no cell has spin.", "tests": "On 15 ordered grain boundaries in 11 conductors, 25 Å of each crystal in the slab changed the resistance by at most 0.5%. Relaxing a region about 10 Å thicker around each of those boundaries changed its resistance by at most 2%. As a second code, SIESTA with TBtrans repeated 200 of our smaller ordered boundaries in PBEsol, on the same structures and by the same formula. Of those, 95 had a guest, and 183 were drawn at random. It gave no result on 2 more. Our DFT code's whole resistance differed from SIESTA's by a median 1.3%, and by at most 20%. In seven null tests, in which the guest was the host's own atom in a shaken supercell, the resistance came within 1.5% of the clean boundary's, and our margin for a real change is twice that. Without the refined run, what the guests add in the main method moved by a median 0.2% of the clean boundary's resistance, and by at most 3%, in 51 cells of 19 cases. A null test at copper's coherent twin was then 3.6% off, so without that run the margin is 7% at a boundary that reflects under a tenth.", "lab_check": "We found no usable measurement of what a known amount of an impurity adds to a boundary's resistance. On elemental metals' clean boundaries this method missed its lab check, as in earlier studies, since real polycrystals resisted up to several times as much.", "the_dilute_site": {"about": "In r²SCAN, PBEsol and RPBE, on r²SCAN's structures, scaled to each method's lattice, at a fixed length and at 0 K. A negative energy favours the boundary over the guest's lowest such site in the bulk. In 20 tests, twice the area moved such an energy by about 0.04 eV on average (3 to 6% of the mean size), and by 0.2 eV at most. The lab check above isn't of these energies.", "sort": "in place of Al", "distance_from_the_boundary's_plane_A": 2.09, "segregation_energy_eV": {"r²SCAN": -0.14, "PBEsol": -0.08, "RPBE": -0.13}}, "by_coverage": [{"guests_per_nm2": 1.62, "guests'_spacing_along_their_rows_and_between_those_A": [8.4, 7.3], "doubts": ["Some of these results are doubtful; see the notes after them."], "results": {"r²SCAN": {"specific_resistance_fOhm_m2": 1.35, "conductance_per_fOhm_m2": 0.4827, "perfect_crystal's_ballistic_conductance_per_fOhm_m2": 1.39, "percent_of_channels_reflected": 65.2, "program's_estimate_of_the_k_sum's_error_in_the_conductance_percent": 0.6}, "PBEsol": {"specific_resistance_fOhm_m2": 1.35, "conductance_per_fOhm_m2": 0.4832, "perfect_crystal's_ballistic_conductance_per_fOhm_m2": 1.38, "percent_of_channels_reflected": 65.1, "program's_estimate_of_the_k_sum's_error_in_the_conductance_percent": 0.6}, "LAK": {"specific_resistance_fOhm_m2": 1.37, "conductance_per_fOhm_m2": 0.4776, "perfect_crystal's_ballistic_conductance_per_fOhm_m2": 1.39, "percent_of_channels_reflected": 65.5, "program's_estimate_of_the_k_sum's_error_in_the_conductance_percent": 0.8}}, "clean_boundary's_specific_resistance_fOhm_m2": {"r²SCAN": 1.5, "PBEsol": 1.5, "LAK": 1.53}, "added_resistance_fOhm_m2": {"r²SCAN": -0.15, "PBEsol": -0.15, "LAK": -0.16}, "added_as_percent_of_the_clean": {"r²SCAN": -10, "PBEsol": -10, "LAK": -10}, "agreement": "All 3 methods with a value have it lower the resistance, by 10%.", "in_r²SCAN": {"guest's_neighbours_within_1.25_times_its_shortest_bonds_A": {"Ru": [2.32, 2.45, 2.45, 2.45, 2.45, 2.45, 2.45]}, "widening_over_the_clean_boundary_A": 0.0, "grains'_slide_from_the_start_A": 0.0, "largest_change_in_a_distance_under_3.5_A_from_the_start_A": 0.01, "guest's_Bader_charge_e": -0.28}, "notes_on_the_results": {"doubts": ["In r²SCAN and PBEsol and LAK this cell or the clean one lacks the second, refined self-consistent run, so their difference is less sure."]}}, {"guests_per_nm2": 3.24, "guests'_spacing_along_their_rows_and_between_those_A": [4.2, 7.3], "doubts": ["Some of these results are doubtful; see the notes after them."], "results": {"r²SCAN": {"specific_resistance_fOhm_m2": 1.48, "conductance_per_fOhm_m2": 0.4538, "perfect_crystal's_ballistic_conductance_per_fOhm_m2": 1.39, "percent_of_channels_reflected": 67.3, "program's_estimate_of_the_k_sum's_error_in_the_conductance_percent": 0.7}, "PBEsol": {"specific_resistance_fOhm_m2": 1.46, "conductance_per_fOhm_m2": 0.4593, "perfect_crystal's_ballistic_conductance_per_fOhm_m2": 1.39, "percent_of_channels_reflected": 66.8, "program's_estimate_of_the_k_sum's_error_in_the_conductance_percent": 0.7}, "LAK": {"specific_resistance_fOhm_m2": 1.52, "conductance_per_fOhm_m2": 0.4457, "perfect_crystal's_ballistic_conductance_per_fOhm_m2": 1.39, "percent_of_channels_reflected": 67.9, "program's_estimate_of_the_k_sum's_error_in_the_conductance_percent": 0.7}}, "clean_boundary's_specific_resistance_fOhm_m2": {"r²SCAN": 1.5, "PBEsol": 1.5, "LAK": 1.53}, "added_resistance_fOhm_m2": {"r²SCAN": -0.02, "PBEsol": -0.04, "LAK": 0.0}, "added_as_percent_of_the_clean": {"r²SCAN": -1, "PBEsol": -3, "LAK": 0}, "agreement": "The change is within our margin of 3% in every method.", "in_r²SCAN": {"guest's_neighbours_within_1.25_times_its_shortest_bonds_A": {"Ru": [2.33, 2.42, 2.42, 2.48, 2.48, 2.53, 2.53]}, "widening_over_the_clean_boundary_A": 0.02, "grains'_slide_from_the_start_A": 0.02, "largest_change_in_a_distance_under_3.5_A_from_the_start_A": 0.1, "guest's_Bader_charge_e": -0.28}, "notes_on_the_results": {"doubts": ["In r²SCAN and PBEsol and LAK this cell or the clean one lacks the second, refined self-consistent run, so their difference is less sure."]}}, {"guests_per_nm2": 6.49, "guests'_spacing_along_their_rows_and_between_those_A": [4.2, 3.7], "doubts": ["Some of these results are doubtful; see the notes after them."], "results": {"r²SCAN": {"specific_resistance_fOhm_m2": 1.71, "conductance_per_fOhm_m2": 0.4118, "perfect_crystal's_ballistic_conductance_per_fOhm_m2": 1.39, "percent_of_channels_reflected": 70.3, "program's_estimate_of_the_k_sum's_error_in_the_conductance_percent": 0.8}, "PBEsol": {"specific_resistance_fOhm_m2": 1.68, "conductance_per_fOhm_m2": 0.4164, "perfect_crystal's_ballistic_conductance_per_fOhm_m2": 1.38, "percent_of_channels_reflected": 69.9, "program's_estimate_of_the_k_sum's_error_in_the_conductance_percent": 0.8}, "LAK": {"specific_resistance_fOhm_m2": 1.73, "conductance_per_fOhm_m2": 0.4088, "perfect_crystal's_ballistic_conductance_per_fOhm_m2": 1.39, "percent_of_channels_reflected": 70.5, "program's_estimate_of_the_k_sum's_error_in_the_conductance_percent": 0.7}}, "clean_boundary's_specific_resistance_fOhm_m2": {"r²SCAN": 1.5, "PBEsol": 1.5, "LAK": 1.53}, "added_resistance_fOhm_m2": {"r²SCAN": 0.2, "PBEsol": 0.18, "LAK": 0.2}, "added_as_percent_of_the_clean": {"r²SCAN": 14, "PBEsol": 12, "LAK": 13}, "agreement": "All 3 methods with a value have it raise the resistance, by 12% to 14%.", "in_r²SCAN": {"guest's_neighbours_within_1.25_times_its_shortest_bonds_A": {"Ru": [2.32, 2.49, 2.49, 2.49, 2.55, 2.55, 2.56]}, "widening_over_the_clean_boundary_A": 0.04, "grains'_slide_from_the_start_A": 0.01, "largest_change_in_a_distance_under_3.5_A_from_the_start_A": 0.15, "guest's_Bader_charge_e": -0.27}, "notes_on_the_results": {"doubts": ["In r²SCAN and PBEsol and LAK this cell or the clean one lacks the second, refined self-consistent run, so their difference is less sure."]}}], "the_boundary": {"about": "In r²SCAN, for the clean boundary in the periodic bicrystal. A bond joins unlike atoms within 3.23 Å. An atom is disturbed if its neighbours lie, as a root mean square, over a tenth of the shortest bond from their places in either grain.", "lattice_constants_A": [2.983, 2.983, 2.983], "energy_J_m2": 1.557, "excess_volume_A3_per_A2": 0.43, "repeat's_area_A2": 15.4, "the_boundary's_plane_is": "a mirror", "disturbed_atoms_per_nm2": 32.4, "net_bonds_missing_per_nm2": 13.0, "shortest_distances_A": {"bicrystal": {"Al–Al": 2.92, "Al–Ru": 2.49, "Ru–Ru": 2.32}, "bulk": {"Al–Al": 2.98, "Al–Ru": 2.58, "Ru–Ru": 2.98}}}, "structure_at_6.49_guests_per_nm2": {"guest's_place_among_the_atoms_between_counted_from_0": 8, "repeat_in_the_plane_A": [[4.2186, 0.0, 0.0], [2.1093, 3.6535, 0.0]], "lower_crystal": {"fills_the_heights_below_A": 3.216, "vectors_A": [[-2.1093, 3.6535, 0.0], [-4.2186, 0.0, 0.0], [-2.1093, 1.2178, 1.7223]], "atoms_A": [["Ru", 2.111, 0.004, 6.23], ["Al", 2.111, 0.004, 8.813]]}, "atoms_between_A": [["Al", 2.111, 0.004, 3.644], ["Ru", 2.111, 2.439, 4.511], ["Al", 4.22, 1.221, 5.377], ["Ru", 2.111, 0.004, 6.239], ["Al", 2.11, 2.439, 7.093], ["Ru", 4.22, 1.221, 8.121], ["Al", 2.11, 0.004, 8.651], ["Ru", 2.11, 2.439, 9.93], ["P", 4.219, 1.221, 10.444], ["Ru", 2.109, 0.003, 11.215], ["Al", 2.109, 2.439, 12.67], ["Ru", 2.108, 0.003, 13.589], ["Al", 4.217, 1.221, 14.488], ["Ru", 2.108, 2.439, 15.247], ["Al", 2.108, 0.003, 16.213], ["Ru", 4.217, 1.221, 17.038], ["Al", 2.108, 2.439, 17.874], ["Ru", 2.108, 0.003, 18.765], ["Al", 4.217, 1.221, 19.615], ["Ru", 2.107, 2.439, 20.478], ["Al", 2.107, 0.003, 21.348]], "upper_crystal": {"fills_the_heights_above_A": 21.772, "vectors_A": [[2.1093, -3.6535, 0.0], [4.2186, 0.0, 0.0], [2.1093, -1.2178, 1.7223]], "atoms_A": [["Ru", 2.106, 0.003, 18.758], ["Al", 2.106, 0.003, 21.341]]}}, "run_times": ["r²SCAN relaxation between two leads, in our DFT code, 2 runs (37 atoms): 12 to 76 s each on 16 vCPUs (AMD EPYC, Intel Xeon 6975P-C).", "r²SCAN relaxation of a bicrystal and its third vector, in our DFT code, 2 runs (112 atoms): 30 to 94 s each on 32 vCPUs (Intel Xeon).", "r²SCAN relaxation between two leads, in our DFT code, 2 runs (74 to 148 atoms): 190 to 244 s each on 32 vCPUs (AMD EPYC 9755, Intel Xeon).", "r²SCAN transmission in our DFT code, 2 runs (110 to 220 atoms): 70 to 231 s each on one H100.", "PBEsol transmission in our DFT code, 2 runs (110 to 220 atoms): 70 to 204 s each on one H100.", "LAK transmission in our DFT code, 2 runs (110 to 220 atoms): 79 to 293 s each on one H100.", "r²SCAN transmission in our DFT code, 2 runs (55 atoms): 186 to 491 s each on 16 vCPUs (AMD EPYC 9R45, Intel Xeon).", "PBEsol transmission in our DFT code, 2 runs (55 atoms): 139 to 1,456 s each on 16 vCPUs (AMD EPYC 9755, Intel Xeon 6975P-C).", "LAK transmission in our DFT code, 2 runs (55 atoms): 338 to 1,221 s each on 16 vCPUs (Intel Xeon, Intel Xeon 6975P-C).", "r²SCAN relaxation of a bicrystal and its third vector, in our DFT code, 4 runs (28 to 56 atoms): 13 to 86 s each on 16 vCPUs (AMD EPYC, Intel Xeon, Intel Xeon 6975P-C)."]}